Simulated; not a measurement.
{"formula": "Ba3PuRe2N8", "space_group": "P-3m1", "property": "band gap", "method": {"name": "HSE06, without phonons or spin–orbit coupling", "program": "dft", "known_error": "We have no test on such magnets, and in our tests on four magnetic dioxides of actinides HSE06 missed the measured gap by 0.3 eV on average."}, "notes": ["Whether the gap is direct is judged in the zone of the magnetic cell, which is twice as large as the crystal's primitive cell and folds its bands.", "Spin–orbit coupling, which is left out, splits a partly filled f shell, and may change this gap markedly.", "The remaining notes are on the crystal's structure and ground state.", "A partly filled 5f shell has several states in r²SCAN, and a calculation can end in one that is up to 0.1 eV per atom above the lowest, with another gap and another ranking of the magnetic orders.", "r²SCAN puts the filled 5f levels of plutonium too high and the empty ones too low, so the real gap may be much wider than r²SCAN's.", "r²SCAN can choose the wrong magnetic order, or give one to a crystal that really has none."], "caution": "The crystal's structure or ground state is in some doubt; see the notes after the results.", "structure": {"cell": {"a": 6.078, "c": 7.771}, "sites": [["Ba", "1a", 0, 0, 0], ["Ba", "2d", "1/3", "2/3", 0.3281], ["Pu", "1b", 0, 0, 0.5], ["Re", "2d", "1/3", "2/3", 0.7703], ["N", "2d", "1/3", "2/3", 0.9956], ["N", "6i", 0.1708, 0.8292, 0.6856]], "relaxed_in": "r²SCAN", "starting_structure": "a calculated one from the Alexandria database"}, "values": {"band_gap_eV": 2.08, "gap_type": "direct", "least_direct_gap_eV": 2.08, "band_gap_with_spin_orbit_eV": null}, "ground_state": {"method": "r²SCAN", "program": "dft", "energy_above_hull_meV_per_atom": 0, "band_gap_eV": 0.88, "band_gap_with_spin_orbit_eV": 0.97, "magnetic_order": "antiferromagnetic", "kind_of_order_is_decided_in_this_method": false}, "notes_on_the_results": {"notes": ["HSE06 with spin–orbit coupling isn't set up here for magnets. The change that the coupling makes in r²SCAN would leave a gap of 2.17 eV, but what it does to this partly filled shell there needn't hold in HSE06.", "The remaining notes are on the crystal's structure and ground state.", "The ground state's moments on plutonium are the spins alone, without the orbital moments that spin–orbit coupling brings. The real moments on plutonium, and their order, may be quite different, or they may vanish.", "The magnetic order is undecided, since the lowest states are too close to rank with confidence.", "The gap depends on the order: in r²SCAN and on the same k-points, another state, with a net moment of 4.0 μB per formula unit, has a gap that is 0.14 eV narrower."]}, "run_times": {"this_property": ["HSE06 single point with band energies, 2 runs (28 atoms, 18 k-points, bands at 6 k-points, spin-polarised): 22 to 30 min each on 16 vCPUs (Intel Xeon).", "PBEsol+U single point, 2 runs (28 atoms, 8 k-points, spin-polarised): 54 to 70 s each on 4 vCPUs (Intel Xeon).", "PBEsol+U search for the lowest filling of the orbitals (28 atoms, 8 k-points, spin-polarised, light settings): 7.0 min on 4 vCPUs (Intel Xeon).", "Together these used 15 vCPU-hours."]}}